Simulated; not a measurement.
{"formula": "Ba2BiInO6", "space_group": "Pn-3", "property": "elastic stiffness", "method": {"name": "r²SCAN, from the stresses under small strains with the atoms relaxed, at 0 K", "program": "dft", "known_error": "In our tests of r²SCAN on semiconductors and insulators without moments, the bulk modulus was typically 6% from the measured one (167 crystals), and the shear modulus 4%, mostly too high (57). The strained cells have tetrahedra with Blöchl's correction."}, "notes": ["The values leave out spin–orbit coupling.", "The remaining notes are on the crystal's structure and ground state.", "The gap of an oxide of Zn, Cd, In or tetravalent Sn in r²SCAN is often half the real one."], "caution": "Some of these results are doubtful; see the notes after them.", "values": {"bulk_modulus_GPa": null, "shear_modulus_GPa": null, "young_modulus_GPa": null, "poisson_ratio": null, "elastically_stable": null, "elastic_constants_GPa": null, "density_g_per_cm3": 7.6}, "structure": {"origin_choice": 2, "cell": {"a": 8.465}, "sites": [["Ba", "2a", 0.25, 0.25, 0.25], ["Ba", "6d", 0.25, 0.75, 0.75], ["Bi", "4b", 0, 0, 0], ["In", "4c", 0.5, 0.5, 0.5], ["O", "24h", 0.0123, 0.513, 0.7469]], "relaxed_in": "r²SCAN", "starting_structure": "a calculated one from the Materials Project"}, "ground_state": {"method": "r²SCAN", "program": "dft", "energy_above_hull_meV_per_atom": 0, "magnetic_order": "none"}, "notes_on_the_results": {"notes": ["A strain of about 1% moves atoms by up to 0.41 Å, too far for the stresses to be taken as linear in it, so there are no reliable elastic constants. The crystal is very soft along that motion, or unstable. Atoms of the site O move furthest, one of them roughly along c, under the strain ε₂ = +1%, ε₅ = −1.5%.", "A linear fit to the stresses all the same gives, in GPa, C₁₁ = 223, C₁₂ = 92.1, C₄₄ = 71.0 (atoms relaxed under strains of about 1%). Hill's mean of those gives a bulk modulus of 136 GPa and a shear modulus of 68.7 GPa. These numbers may be far off, and don't count as results.", "The remaining notes are on the crystal's structure and ground state.", "The ground state's band edges weren't searched for again with spin–orbit coupling, so its gap with that may be too wide."]}, "run_times": {"this_property": ["r²SCAN relaxation in a fixed cell for the elastic constants, 2 runs (40 atoms, 8×8×8 k-mesh, 10 steps): 4.4 to 4.7 min each on 16 vCPUs (AMD EPYC)."]}}